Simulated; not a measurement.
{"material": "amorphous Al₂O₃", "defect": "holes trapped by the film itself, singly and as a closed-shell pair", "method": "These results are calculated by density functional theory, in the hybrid HSE06 unless a key names another functional. The film is modelled by 6 periodic cells, with no surface, which were chosen from 8 for a low energy and a wide gap. First the learned potential PET-MAD-S 1.6 quenched them from the melt at about 60 K/ps, with springs to keep hot anions from pairing. r²SCAN then aged each by keeping whichever of over 100 local disturbances lowered it, and r²SCAN+rVV10 relaxed it to zero stress. Plain r²SCAN then relaxed its atoms once more. Each site is one cell, with the deepest trap that was found in it at each charge. A pair can lie elsewhere than a single carrier, or switch several bonds, so U needn't be one trap's. Our plane-wave PAW DFT code relaxed each charge at fixed volume and spin, first in r²SCAN (500 eV) from distorted starts and from the neighbouring charges' structures, and then in HSE06 (450 eV) from the best of those, at the k-point (¼, ¼, ¼), with Γ too for the band edges. Spin–orbit coupling and zero-point motion are left out. Charged cells have Kumagai and Oba's correction, and vertical levels that of Gake et al., both in our own code, with the film's dielectric constants from perturbation theory in r²SCAN, at Γ in one to three of its cells.", "known_error": "In our tests, mostly on vacancies, H and main-group guests in oxides and nitrides, a site's thermodynamic level in HSE06 moved by 0.05 eV in VASP at the same structures (root mean square), by 0.2 in a cell four times as large, and by 0.2 with 60% more starts, which moved a mean of six sites by 0.1. Most hardly moved, and a few by 1 eV or more. Those starts moved HSE06's vertical levels by 0.4 eV, and formation energies in both HSE06 and r²SCAN by 0.2, apart from two sites in Si₃N₄. Where we compared them, HSE06's gaps of such cells lay from about 1.5 eV under measured ones (SiO₂ and AlN) to about 1 over (Nb₂O₅), so whether a level near an edge is in a real film's gap isn't settled.", "check_against_measurements": "In HSE06, eleven vertical levels in amorphous oxides were 0.9 eV from measured absorption, photoemission and detrapping energies (root mean square), which misses our bar of 0.6, though an absorption also has the attraction that these leave out. The error in a change was 1.2 eV, against 2.1 for predicting none. HSE06's thermodynamic levels in two silicate glasses failed against redox potentials in melts: under 80% of pairs were in order, and changes were worse than predicting none. A melt compensates each charge and these cells don't, and the errors follow the defect's charge, by about 1 eV for each unit.", "definitions": "A level is the Fermi level at which two relaxed charges are equal in energy, whatever barrier lies between them. A vertical level keeps the atoms of its first charge, and has no attraction between electron and hole. Each method's edges are its own highest filled and lowest empty levels of the same cell with nothing added. They can be tail states, and they and the film's own traps can lie on the miscoordinated atoms that a fast quench leaves. U is the level at which a charge gains an electron less that at which it loses one. A carrier counts as spread if under about half of it lies in a sphere of 15 atoms' volume. So small a cell can't hold a shallow, hydrogen-like state. A state with no unpaired electron is spin-restricted. Each method has its own state of each charge, which is the lowest that it found, except that one with a spread carrier has to be 0.7 eV lower to count. Charges that weren't tried can be lower, as the film itself can trap further carriers. A bond is any contact within 0.45 Å of the covalent radii's sum that no third atom bridges at over 80°. An atom's spin or share is that in its Voronoi cell.", "charges_tried": ["+2", "+1", "0"], "site": "4 of 6", "the_host_cells_atoms_by_number_of_bonds_in_r2scan": {"Al": {"4": 21, "5": 19, "6": 4}, "O": {"2": 3, "3": 55, "4": 8}}, "structure_before_relaxing_made_from_the_r2scan_host": {"lattice_angstrom": [[10.424, -0.027, -0.093], [-0.027, 10.313, 0.183], [-0.093, 0.183, 10.787]], "positions_angstrom": {"Al1": [9.85, 7.89, 7.23], "Al2": [8.38, 10.27, 3.46], "Al3": [8.18, 6.14, 5.24], "Al4": [0.93, 5.05, 7.98], "Al5": [5.69, 5.9, 3.45], "Al6": [1.79, 2.8, 6.66], "Al7": [2.08, 7.62, 9.2], "Al8": [0.08, 8.21, 1.06], "Al9": [9.79, 3.28, 1.02], "Al10": [8.71, 2.98, 4.95], "Al11": [10.12, 2.55, 9.22], "Al12": [8.47, 6.77, 2.45], "Al13": [10.08, 0.54, 0.66], "Al14": [3.24, 4.98, 10.33], "Al15": [7.33, 9.26, 1.21], "Al16": [2.07, 2.69, 1.3], "Al17": [3.7, 8.1, 3.71], "Al18": [0.57, 10.31, 8.27], "Al19": [4.55, 8.71, 7.82], "Al20": [1.11, 3.77, 4.0], "Al21": [7.0, 4.53, 1.14], "Al22": [7.27, 2.22, 7.83], "Al23": [0.56, 6.94, 4.16], "Al24": [3.09, 0.66, 7.78], "Al25": [1.94, 8.87, 6.0], "Al26": [5.42, 0.74, 9.89], "Al27": [2.8, 9.81, 0.2], "Al28": [8.32, 0.25, 6.35], "Al29": [4.83, 7.76, 10.85], "Al30": [5.78, 5.76, 9.36], "Al31": [1.36, 9.85, 2.83], "Al32": [8.49, 5.01, 8.98], "Al33": [4.83, 2.98, 2.82], "Al34": [5.96, 4.3, 5.68], "Al35": [7.58, 2.14, 2.01], "Al36": [8.29, 9.9, 9.42], "Al37": [4.92, 10.07, 2.38], "Al38": [0.58, 5.84, 0.12], "Al39": [6.44, 8.54, 5.09], "Al40": [7.16, 7.53, 7.83], "Al41": [3.32, 6.19, 6.44], "Al42": [2.79, 5.4, 2.52], "Al43": [4.75, 3.17, 8.2], "Al44": [2.83, 1.24, 3.98], "O45": [5.56, 4.17, 3.92], "O46": [1.97, 10.01, 4.57], "O47": [4.52, 1.31, 3.33], "O48": [7.72, 4.46, 5.35], "O49": [6.88, 5.97, 2.14], "O50": [10.33, 3.52, 5.09], "O51": [4.58, 10.24, 8.76], "O52": [5.96, 8.41, 6.79], "O53": [3.22, 9.2, 2.4], "O54": [8.24, 1.85, 3.64], "O55": [3.39, 2.39, 7.51], "O56": [9.81, 0.73, 9.14], "O57": [4.82, 5.53, 5.99], "O58": [9.09, 9.28, 0.43], "O59": [5.7, 8.5, 1.32], "O60": [8.51, 8.28, 8.72], "O61": [3.24, 8.37, 10.4], "O62": [0.69, 3.5, 2.28], "O63": [7.19, 5.14, 10.3], "O64": [3.4, 7.29, 7.88], "O65": [0.7, 7.7, 10.39], "O66": [2.95, 3.34, 10.73], "O67": [8.33, 1.98, 6.3], "O68": [3.35, 9.64, 6.79], "O69": [8.52, 3.22, 8.68], "O70": [0.81, 8.07, 2.81], "O71": [9.85, 5.92, 7.98], "O72": [3.28, 3.71, 2.51], "O73": [7.43, 0.41, 7.87], "O74": [9.67, 6.57, 1.18], "O75": [8.33, 7.39, 6.39], "O76": [7.07, 5.76, 8.03], "O77": [0.75, 3.31, 8.11], "O78": [4.43, 4.73, 8.86], "O79": [4.77, 5.8, 0.14], "O80": [2.07, 4.93, 6.65], "O81": [6.86, 10.19, 10.44], "O82": [9.73, 9.74, 6.96], "O83": [2.08, 0.24, 9.22], "O84": [9.32, 6.28, 3.92], "O85": [8.41, 3.87, 1.92], "O86": [2.13, 5.55, 0.95], "O87": [8.74, 1.76, 0.73], "O88": [8.11, 8.49, 2.66], "O89": [1.13, 9.77, 0.95], "O90": [5.97, 3.09, 6.9], "O91": [7.7, 9.79, 5.05], "O92": [1.84, 5.76, 9.33], "O93": [1.09, 8.53, 7.98], "O94": [2.3, 2.68, 4.87], "O95": [6.9, 0.36, 2.12], "O96": [0.58, 2.12, 0.19], "O97": [2.08, 1.26, 2.37], "O98": [9.89, 4.59, 10.34], "O99": [0.5, 7.74, 5.73], "O100": [5.18, 9.02, 3.98], "O101": [2.96, 7.53, 5.2], "O102": [1.43, 1.04, 6.93], "O103": [5.89, 2.27, 9.2], "O104": [5.72, 7.63, 9.23], "O105": [1.58, 5.5, 3.81], "O106": [10.02, 0.15, 2.51], "O107": [4.37, 0.39, 0.47], "O108": [6.69, 6.85, 4.54], "O109": [6.06, 3.04, 1.57], "O110": [4.11, 6.49, 2.99]}}, "gap_in_hse06_ev": 5.44, "gap_in_r2scan_ev": 4.34, "levels": [{"charges": "+2/+1", "above_valence_edge_in_hse06_ev": -0.47, "below_conduction_edge_in_hse06_ev": 5.91, "above_valence_edge_in_r2scan_ev": -1.51, "notes_on_hse06": ["Here it lies below the valence edge, so charge +2 is at best metastable."]}, {"charges": "+1/0", "above_valence_edge_in_hse06_ev": 0.47, "below_conduction_edge_in_hse06_ev": 4.97, "above_valence_edge_in_r2scan_ev": -0.33}, {"charges": "+2/0", "above_valence_edge_in_hse06_ev": 0.0, "below_conduction_edge_in_hse06_ev": 5.44, "above_valence_edge_in_r2scan_ev": -0.92, "notes_on_hse06": ["Here it lies below the valence edge, so charge +2 is at best metastable."]}], "vertical_levels": [{"from_charge": "+2", "to_charge": "+1", "above_valence_edge_in_hse06_ev": 4.65, "below_conduction_edge_in_hse06_ev": 0.79}, {"from_charge": "+1", "to_charge": "0", "above_valence_edge_in_hse06_ev": 2.18, "below_conduction_edge_in_hse06_ev": 3.26}], "u_by_charge_in_hse06_ev": {"+1": 0.94}, "states_in_hse06": [{"charge": "+2", "unpaired_electrons": 0, "carriers": "bound", "correction_included_in_hse06_ev": 0.97, "new_bonds_between_anions": ["O60–O82 at 1.47 Å"], "trapped_pairs": [{"what": "two holes, in a new bond", "mainly_on": [{"atom": "O60", "bonds": "O at 1.47, Al at 1.88, Al at 1.96 Å"}, {"atom": "O82", "bonds": "O at 1.47, Al at 1.89, Al at 1.99, Al at 2.19 Å"}]}], "unpaired_electrons_tried_in_either_method": [0], "starts": {"HSE06": 2, "r²SCAN": 16}, "largest_force_ev_per_angstrom": 0.014, "relaxed_positions_of_atoms_that_moved_over_0.15_angstrom": {"Al1": [10.04, 7.53, 7.08], "Al6": [1.49, 2.53, 6.55], "Al18": [0.59, 10.17, 8.5], "Al28": [8.05, 0.2, 6.45], "Al36": [8.2, 10.18, 9.58], "Al43": [4.58, 3.17, 8.12], "O50": [10.41, 3.31, 5.21], "O55": [3.19, 2.32, 7.47], "O60": [8.46, 8.64, 8.54], "O73": [7.3, 0.51, 7.99], "O75": [8.38, 7.24, 6.45], "O80": [1.98, 5.22, 6.61], "O81": [6.79, 10.34, 10.56], "O82": [9.21, 9.3, 7.47], "O99": [0.47, 7.88, 5.63], "O102": [1.17, 0.77, 6.92], "O103": [5.75, 2.34, 9.16]}}, {"charge": "+1", "unpaired_electrons": 1, "carriers": "bound", "lowest_of_the_charges_tried_at_fermi_levels": "below 0.47 eV", "correction_included_in_hse06_ev": 0.25, "atoms_with_most_spin": [{"atom": "O66", "spin": 0.82, "bonds": "Al at 1.82, Al at 1.84 Å"}, {"atom": "O72", "spin": 0.16, "bonds": "Al at 1.77, Al at 1.80, Al at 1.95 Å"}], "other_minima": [{"uncorrected_energy_over_this_in_hse06_ev": 0.16, "unpaired_electrons": 1}, {"uncorrected_energy_over_this_in_hse06_ev": 0.29, "unpaired_electrons": 1}, {"uncorrected_energy_over_this_in_hse06_ev": 0.42, "unpaired_electrons": 1}], "unpaired_electrons_tried_in_either_method": [1], "starts": {"HSE06": 6, "r²SCAN": 10}, "largest_force_ev_per_angstrom": 0.008, "relaxed_positions_of_atoms_that_moved_over_0.15_angstrom": {"Al16": [1.98, 2.64, 1.42], "O66": [3.03, 3.38, 10.91], "O72": [3.33, 3.7, 2.34]}}, {"charge": "0", "unpaired_electrons": 0, "lowest_of_the_charges_tried_at_fermi_levels": "above 0.47 eV", "unpaired_electrons_tried_in_either_method": [0], "starts": {"HSE06": 2, "r²SCAN": 3}, "largest_force_ev_per_angstrom": 0.01}]}